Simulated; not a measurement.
{"formula": "TaCrB4", "space_group": "P6/mmm", "property": "orbital make-up of the electronic states", "method": {"name": "r²SCAN, with Löwdin's projections of the states", "program": "our DFT code", "known_error": "In our tests on 61 crystals, our DFT code and VASP agreed within 0.05 eV on a centre and 1 point on a share nine times in ten, but another choice of orbitals often changes a share by 10 to 60% of itself, and typically moves a centre by 0.1 eV, or by 0.3 for an early metal's d and 0.7 for a metal's p."}, "notes": ["Our DFT code projects the states on free atoms' orbitals, made orthogonal by Löwdin's method, and our own script averages over energy, so counts and shares are approximate.", "A shell's centre is the mean energy of the middle 80% of its filled states, over all its element's atoms, and its marks are the means around their 10% and 90% points. Its count includes its share of the bonds, so a formally empty shell has one too.", "Energies are from the Fermi level, and states are counted down to −17 eV. A shell may have gaps between its marks, so its centre is a mean and needn't be a level. Weight in a distant band can pull a mark far out, and the centre too.", "Densities of states are of both spins, and are converged to about 5%, except beside narrow peaks and in dips. Those at the Fermi level are averaged over about 0.1 eV, so beside a steep edge they take in its tail.", "The rest of the states lies in shells that aren't named, such as most elements' outer s, or in no orbital, as between the atoms. Most metals' empty p shells aren't projected on, so their neighbours' counts and shares take in part of that weight.", "These states are calculated without spin–orbit coupling, which would split Ta 5d.", "The remaining notes are on the crystal's structure and ground state.", "r²SCAN puts the magnetic metals Cr, Fe and Co too low in energy beside many of their compounds, so one that has been made can seem unstable, most of all where that element is among its competing phases.", "r²SCAN can give a metal moments that are too large, or that the real one lacks, and can choose the wrong order."], "structure": {"cell": {"a": 3.041, "c": 6.433}, "sites": [["Ta", "1a", 0, 0, 0], ["Cr", "1b", 0, 0, 0.5], ["B", "4h", "1/3", "2/3", 0.2618]], "relaxed_in": "r²SCAN", "starting_structure": "a calculated one from the Materials Project"}, "values": {"filled_shells": {"Ta 5d": {"electrons_per_atom": 3.9, "centre_eV": -4.71, "lower_mark_eV": -10.2, "upper_mark_eV": -1.0}, "Cr 3d": {"electrons_per_atom": 5.0, "centre_eV": -2.56, "lower_mark_eV": -6.9, "upper_mark_eV": -0.4}, "B 2p": {"electrons_per_atom": 2.6, "centre_eV": -6.07, "lower_mark_eV": -10.9, "upper_mark_eV": -2.8}}, "states_at_the_fermi_level_per_eV_per_atom": 0.2, "mean_states_per_eV_per_atom_in_ranges_from_the_fermi_level": {"−1.5 to 0 eV": 0.35, "−0.3 to 0 eV": 0.26, "0 to 0.3 eV": 0.14, "0 to 1.5 eV": 0.25}, "shares_at_the_fermi_level_percent": {"Cr 3d": 50, "Ta 5d": 28, "B 2p": 20, "the rest": 2}, "states_at_the_fermi_level_per_eV_per_atom_of_its_element": {"Ta 5d": 0.33, "Cr 3d": 0.59, "B 2p": 0.06}}, "ground_state": {"method": "r²SCAN", "program": "our DFT code", "energy_above_hull_meV_per_atom": 7, "magnetic_order": "antiferromagnetic"}, "notes_on_the_results": {"notes": ["Within 1.5 eV of the Fermi level the density of states, per eV and atom and averaged over about 0.1 eV, is highest (0.64) at −0.50 eV. It stays above half of that from −1.18 to −0.28 eV. Within 1.5 eV of the Fermi level it is lowest (0.14) at +0.20 eV."]}, "run_times": {"this_property": ["Our DFT code, r²SCAN single point with density of states (12 atoms, 507 k-points, 3,125-point k-mesh for the density of states, spin-polarised): 12 s on 16 vCPUs (AMD EPYC)."]}}